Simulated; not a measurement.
{"formula": "Hg3GeTe2F6", "space_group": "C2/m", "property": "refractive index and optical absorption", "method": {"name": "r²SCAN+rVV10 by independent particles, moved to HSE06's gap, without excitons, local fields, phonons or spin–orbit coupling", "program": "dft", "known_error": "In our tests on 54 crystals with direct gaps over 1.2 eV, it missed the refractive index measured below the gap by 3% on average, while Abbe numbers were about a quarter too high, and absorption near the edge was often only half the measured."}, "notes": ["If p, d or f levels of Hg and Te form a band edge, spin–orbit coupling mixes them, which can shrink the spread between polarisations.", "The onsets share the error of HSE06's gap. In our tests on 150 semiconductors to which it gave 1 to 4 eV, HSE06 missed the measured gap by 0.3 eV on average, and was up to about 1 eV too narrow in ionic ones.", "Coordinates of k are in the reciprocal axes of the conventional cell.", "The remaining notes are on the crystal's structure and ground state.", "The gap of a halide in r²SCAN+rVV10 is typically 25 to 35% too narrow, by our tests."], "caution": "Some of these results are doubtful; see the notes after them.", "structure": {"cell": {"a": 13.348, "b": 7.095, "c": 4.995, "beta": 99.93}, "sites": [["Hg", "2a", 0, 0, 0], ["Hg", "4f", 0.25, 0.25, 0.5], ["Ge", "2d", 0, 0.5, 0.5], ["Te", "4i", 0.2015, 0, 0.1006], ["F", "4i", 0.401, 0, 0.7053], ["F", "8j", 0.0682, 0.3166, 0.7097]], "relaxed_in": "r²SCAN+rVV10", "starting_structure": "a calculated one from the Alexandria database"}, "values": {"refractive_index_at_long_wavelengths": 2.34, "electronic_permittivity": 5.48, "refractive_index_at_589_nm": 2.53, "refractive_index_at_589_nm_by_polarisation": {"at 24° from a": 2.33, "along b": 2.58, "at 34° from c": 2.67}, "birefringence_at_long_wavelengths": 0.267, "birefringence_at_589_nm": 0.338, "abbe_number": 8.7, "onset_of_direct_absorption_at_1_per_μm_eV": 3.36, "onset_above_band_gap_eV": 0.25, "onset_of_direct_absorption_at_10_per_μm_eV": 3.48, "direct_absorption_at_589_nm_per_μm": 0, "efficiency_of_an_ideal_solar_cell_0.5_μm_thick_by_direct_absorption_percent": 1.7}, "ground_state": {"method": "r²SCAN+rVV10", "program": "dft", "energy_above_hull_meV_per_atom": 0, "magnetic_order": "none"}, "notes_on_the_results": {"notes": ["Every transition is moved up by 0.44 eV, which makes the least direct gap 3.36 eV, as in HSE06. The band gap in HSE06 is 3.12 eV, and without phonons nothing is absorbed between the two.", "The transition across r²SCAN+rVV10's least direct gap, at a point near k = (0, 0, 0.06), is allowed: its Kane energy 2|p|²/m is 3.53 eV, as a mean over polarisations.", "Some polarisation reaches 1 per μm at 3.36 eV, and at 3.55 eV all of them do, a spread of 0.18 eV. The first polarisation lies along b and the last at 39° from a, 90° apart.", "Up to 10 eV, the mean ε₂, smoothed by 0.1 eV, has peaks of 13 at 4.7 eV and 3.5 at 7.4 eV.", "Sunlight (AM1.5G) offers 1.3 mA/cm² above the band gap of 3.12 eV, of which a film 500 nm thick on a mirror, with no reflection at its front, absorbs 0.7 by direct transitions. With only the radiative loss of a perfect absorber with that gap, a film's efficiency would be 1.7%.", "Spin–orbit coupling, which is left out, narrows the least direct gap by 0.08 eV, and may move the onsets by as much."]}, "run_times": {"this_property": ["HSE06 single point with band energies (12 atoms, 48 k-points, bands at 8 k-points): 32 s on 16 vCPUs (Intel Xeon).", "r²SCAN+rVV10 single point with independent-particle optics (12 atoms, 80 k-points, 40-point k-mesh for the optics, 120 bands, k·p interpolation between the k-points): 66 s on 4 vCPUs (Intel Xeon).", "r²SCAN+rVV10 single point with independent-particle optics (12 atoms, 80 k-points, 1 k-point for the optics, 22 empty bands): 54 s on 4 vCPUs (Intel Xeon).", "Together these used 17 vCPU-minutes."]}}